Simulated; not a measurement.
{"film": "Ni2Si", "face": "δ-Ni₂Si(100)", "precursor": "Ni(tmeda)Cl2", "co_reactants": ["SiH3N(CH3)2"], "abbreviations": {"tmeda": "tetramethylethylenediamine, C6H16N2"}, "about": "A calculated cycle of thermal atomic layer deposition (ALD), in growth on one face of the film itself, so it says nothing of nucleation on another material. Its values are calculated, and use a measurement only where they say so. The precursor and the process may never have been tried, and volatility wasn't calculated. * marks an adsorbed species, (g) a gas and (s) a solid. Formulas show which atoms are joined, and no multiple bonds.", "caveat": "In rev-vdW-DF2's tests of this slab with Cl, CO and an adatom, a finer k-mesh than the energies' moved an energy of adsorption by up to 0.007 eV (0.5%), a wider cell (where the site was the same) by 0.009 eV (0.7%), and more held layers by 0.07 eV (5.0%), where the percentages are of those energies' mean size. The film is taken to be this form of the crystal, though it may grow in another, or be amorphous.", "series": ["Thermal ALD on δ-Ni₂Si(100) with SiH3N(CH3)2, in which the metal's precursor changes", "Thermal ALD on δ-Ni₂Si(100) from Ni(tmeda)Cl2, in which the co-reactant changes", "Thermal ALD from Ni(tmeda)Cl2 and SiH3N(CH3)2, in which the film or its face changes"], "conditions": "Ni(tmeda)Cl2 at 10 Pa for 2 s, then SiH3N(CH3)2 at 100 Pa for 10 s, each followed by 5 s in vacuum.", "method": {"slab": "The slab was cut from the crystal at rev-vdW-DF2's lattice (a = 5.016, b = 3.715, c = 7.040 Å), and is 6.9 Å thick, with its lowest 44% of atoms held and Ni outermost. In rev-vdW-DF2 it had the lowest surface energy, by only 1 to 3%, of 57 endings of 9 low-index faces that aren't polar, each in its smallest cell, at chemical potentials midway between those of the film's equilibria with its two neighbouring solids.", "dft": "Plane-wave PAW DFT in our DFT code. Each adsorbed fragment and each step was calculated alone on a slab about 11 to 14 Å wide. Learned potentials proposed poses and paths, and rev-vdW-DF2 gave the structures and the adsorbates' harmonic vibrations. r²SCAN+rVV10, optB88-vdW and RPBE are single points on those. optB88-vdW is close kin to rev-vdW-DF2, so their agreement shows little. RPBE has no dispersion, and can leave a molecule unbound on those structures, which acts as a false barrier to its landing, so its kinetics means little for bulky precursors.", "network": "The steps were listed by rule: the loss of each ligand, the scissions of small fragments, chosen transfers of H and of ligands, and the ways to volatile products. A step outside that list may be faster. A metal complex or silane that any of our cycles doses is taken only in the pose in which it lands, even where a step makes it on the face. Some have a form that is lower by 0.2 to about 2 eV, so such a step can be far too slow. A larger ligand breaks down only by the one or two routes that a rough search with the learned potential PET-MAD found easiest, and takes H in one order. That choice matters: for one Ru precursor, adding other cycles' carbon fragments cut the growth 7 to 600 times, and the precursor's own deposition thousands of times.", "rates": "Harmonic transition-state theory, on the adsorbates' own modes less a saddle's lowest, with those under 50 cm⁻¹ raised to that, and ideal gases with their full entropy. There's no tunnelling, and equivalent paths count once. Diffusion and a molecule's landing in its adsorbed state are assumed to have no barrier. An atom joins or leaves a solid, with no barrier, as a bare adatom. On a flat face a lone one usually lies well above the solid, so the last ligand may leave more easily at a real step or island. A metal atom can also do so with one of the face's O, as at a kink, and in a further run with one halogen. Either can give etching, which may or may not be real. Where DFT's layers of a compound film's own elements, or of Al or Zn, gather into islands, atoms also pass straight between those and the solids, which can speed etching as well as growth, though a step's values are a lone adatom's. Other atoms first have to leave theirs.", "simulation": "Our own mean-field rate equations, with 15 sites a nm² and nothing fitted to measurements, ran from the clean face for up to 100 cycles. Residues can go on building up for thousands, so even a growth that isn't marked as still changing may later fall, or stop. By-products never return, one with a metal, Si or B but no C or H leaves no faster than its vapour pressure in that functional allows (where it isn't also a reactant, and the calculated solids and 100 Pa of O2 can make it up; RPBE's is often many powers of ten above the others', and can give false etching), and the face keeps its structure. In a cycle, residues stay on top and block the face, and a solid that their chemical potentials favour is only noted. The precursor was also run by itself, on the steps that all its cycles on this face share, and once more with its metal's carbides, nitrides, oxides and phosphides free to grow and one atomic layer of the film within reach. Any carbon of its own can also become graphite, with no barrier, in a third such run, and in no other. In those three its own O, and its N except on a nitride, are crowded as its other fragments are. No other solid has a surface of its own, so the model can miss the growth of an oxide that ends a real window. The cycles ended sooner only where they repeated exactly, or were very slow to integrate. Any others are marked as still changing if their deposit varied by over 5% plus 0.005 atoms a nm² in the last 30, unless they swing. A swing's mean can depend on the time steps. The metal and each calculated compound of the film's two elements can grow, with no barrier to nucleation or to mixing, though a bare metal atom reaches a compound only through its pure solid, and one atomic layer of the earlier film can react in each cycle, or in the whole of a reactant's run by itself. Many windows rest on that depth. Si or B that nothing takes up stays adsorbed, so its dose limits itself by assumption. Bare foreign adatoms that are under 1e-20 a site name no solid, unless the face also holds islands of them, or bare carbon chains.", "crowding": "A fragment's binding weakens as in DFT's layers of it, or of one with the same two or more atoms other than H, and steeply beyond the densest, which a small cell can make too sharp for a large ligand. Any other, and NH3, is raised by the layer's spreading pressure times its van der Waals footprint, and if it's volatile by at most its binding. Any attraction in DFT's layers is left out, unless single atoms gather into islands. A gas with a calculated vapour pressure counts as volatile above 1e-4 Pa, a sharp switch that can itself start or stop the growth. Only this cycle's own layers lend their curves, so another cycle on this face may crowd the same fragment differently. A molecule that may lie on top of the layer takes almost no room, so one that evaporates slowly can pile up past a layer. A metal complex's saddle is raised as its reactants are, and any other by the mean of its two sides. There are no hydrogen bonds between unlike species, so NH3 and H2O are hindered too much. In 5678 of our rev-vdW-DF2 calculations of a fragment or a saddle in a layer of another, made after this rule was chosen, the mean rise was 0.52 eV, and 0.80 eV by this rule, whose mean error was 0.50 eV (77% of the rises' mean size). 40% of those layers were of O, CO, Cl or F, and 75% on pure metals. A full layer can jam, since a step's products need their whole size in it, which can give a false lack of growth. Growth can be very sensitive to those sizes: making one residue 7% smaller cut one cycle's a hundredfold, and giving fragments that differ only in H their own sizes, in place of one, moved some onsets by over 200 K, in several functionals alike. The model also assumes that H crowds only H, that bare metal atoms crowd only each other, that a co-reactant's own O, N, halogen, Si, B, Al or Zn species crowd only each other (but for O beside a halide or oxide precursor), and that all the rest crowd each other. In DFT's layers those groups do crowd each other. The assumption stands in for a real layer's defects and for reactions on top of it, so the groups' amounts can add up to more than a real face holds. One further run has a single group. Where a layer was calculated in two cells, and its lone fragment binds more strongly in the wider one than in the narrower, that gain is left out, as is any smaller repulsion."}, "checks_against_measurements": ["This model missed our pass mark against published processes (70% of each outcome right, and temperatures within 50 K, better than guessing their median and 75% in order). So did an earlier version, whose cases guided its changes. It ran at its own doses, on flat faces, and is fitted to no case, but wasn't built blind to any. Growth counted, self-limited or not, at any temperature that the paper tried, unless one foreign solid stayed favoured. The figures are rev-vdW-DF2's. Its new cases are too few for a pass. Of 6 processes that grew the metal, it grew it in 3, but all of those are just old cases with one more dose. In 6 that grew an oxide or a nitride, it grew no metal, but nothing else either. For 7 precursors, its temperatures of decomposition were a mean 219 K from the published ones (42% of the absolute temperature; +162 K with its sign), or 120 K (23%; +40 K) if their carbon can become graphite, against 85 K for guessing their median. Many of the published ones are only upper bounds, and one is disputed. On the old cases, which are no test of the changes, it grew the metal in 19 of the 24 that did (RPBE in 4, and rev-vdW-DF2 in 2 if every adsorbate crowds every other), and wrongly in 3 of the 11 that didn't. It was off by 78 K (16%; +58 K) in 18 lowest reported temperatures of growth, against 47 K for guessing, and by 267 K (50%; +255 K) in 8 of decomposition, or 126 K (24%; +37 K) with graphite, against 86 K. Temperatures outside 50 to 650 °C count as those ends, and without graphite 9 of the 15 precursors didn't decompose below 650 °C. Most of the processes that grew the metal burn the ligands of Ru, Rh or Ir, and none confirms the model's growth from a chloride, or of a silicide or an aluminide.", "Against the tabulated enthalpies of 26 whole reactions of 12 precursors (halides, carbonyls and RuO₄), for each molecule of precursor, the mean absolute error was 1.57 eV (47% of the mean size) in rev-vdW-DF2, 1.59 (47%) in r²SCAN+rVV10, 1.94 (57%) in optB88-vdW and 1.76 (52%) in RPBE. Every one was too far uphill in every method, so the methods' spread doesn't show this error. VASP repeated three of them in all but RPBE, and was a further 0.05 to 0.36 eV uphill (2% to 13% of the error). In rev-vdW-DF2, 93 differences between them of over 0.3 eV (5.1 on average) were 15% off, and 95% had the right sign. So rev-vdW-DF2 missed our pass mark (0.5 eV and 15%). For 3 that burn two precursors' ligands, the mean absolute error was 5.53 eV (8.9% of the mean size) in rev-vdW-DF2, 4.46 (7.1%) in r²SCAN+rVV10, 5.67 (9.1%) in optB88-vdW and 4.88 (7.8%) in RPBE. So rev-vdW-DF2 missed our pass mark (the same).", "Against 15 barriers of small molecules on Ru, Rh, Ir and NiAl, derived from measurements (three are those of functionals that match molecular beams, one of them RPBE), the mean absolute error was 0.41 eV (46% of the mean size) in rev-vdW-DF2, 0.50 (55%) in r²SCAN+rVV10, 0.35 (39%) in optB88-vdW and 0.16 (18%) in RPBE. On average rev-vdW-DF2 put the 7 from the gas 0.56 eV (77%) too low, the 5 splittings on the surface 0.29 eV (31%) too low and the 3 recombinations 0.28 eV (22%) too high. In rev-vdW-DF2, 29 differences between them of over 0.2 eV (0.87 on average) were 58% off, and 86% had the right sign. So rev-vdW-DF2 missed our pass mark (0.2 eV and 25%, with differences under 50% off and 85% right in sign). RPBE met it. Trends between faces are barely tested. No measured case had a halogen, a precursor or a large ligand, or was on Mo or a silicide.", "Against 9 binding energies of H, O and small molecules on Ru, Rh and Ir, derived from measurements, the mean absolute error was 0.33 eV (29% of the mean size) in rev-vdW-DF2, 0.49 (43%) in r²SCAN+rVV10, 0.33 (29%) in optB88-vdW and 0.29 (25%) in RPBE. In rev-vdW-DF2, all of them were too strong. RPBE's error is mostly that of NH₃ and two alkanes, which it binds too weakly or not at all. In rev-vdW-DF2, 7 differences between them of over 0.2 eV (0.61 on average) were 25% off, and 100% had the right sign. So rev-vdW-DF2 missed our pass mark (0.2 eV and 25%, with differences under 50% off and 85% right in sign). Trends between faces are barely tested. No measured case had a halogen, a precursor or a large ligand, or was on Mo or a compound."], "this_network": {"fragments": 97, "steps": {"with a saddle": 146, "with an estimated top": 2, "dropped, since a fragment of theirs falls apart by itself": 1}, "layers": 18}, "how_steps_are_given": "Each functional's list is the reaction energy and the barrier (electronic, in eV), and log10 of the rate constant per second at 200, 300 and 400 °C. All are for the bare face, and count from reactants that lie apart, so crowding changes them. A rate is the constant times each reactant's coverage, and a landing's is for one site at its dose's pressure. The bonds and the prefactor are rev-vdW-DF2's, and the prefactor goes with the electronic barrier at 300 °C. The lists of fastest steps rank only scissions, chosen transfers and desorption, and not additions or most other reverse steps, which may be faster.", "cycle": {"simulation": "rev-vdW-DF2's at 200 °C", "outcome": "self-limited growth, off the film's composition, with solid C favoured; a dose converts or removes nearly all of the main solid within reach, so the amounts may depend on that assumed depth", "its last cycle's balance for each Ni atom, to two figures, without traces but with side reactions, which an endless supply of gas can make huge": "Ni(tmeda)Cl2(g) + 2.6 SiH3N(CH3)2(g) → NiSi2(s) + 0.99 tmeda(g) + 0.28 SiCl4(g) + 0.13 SiHCl3(g) + 2.4 CH3NCH2(g) + 0.19 SiCl2(g) + 0.097 C2H4(g) + 0.23 HCN(g) + 5.4 H2(g)", "route": "One closed route along that cycle's net flows, for one unit of NiSi2. Others run beside it, so its net reaction needn't be the balance.", "net": {"reaction": "Ni(tmeda)Cl2(g) + 5/2 SiH3N(CH3)2(g) → NiSi2(s) + tmeda(g) + 1/2 SiCl4(g) + 5/2 CH3NCH2(g) + 5 H2(g)", "electronic energy, and free energy at 200, 300 and 400 °C with each gas at 1 bar, in eV": {"rev-vdW-DF2": [1.35, -2.67, -3.36, -4.06], "r²SCAN+rVV10": [2.41, -1.61, -2.3, -3.0], "optB88-vdW": [1.77, -2.25, -2.94, -3.64], "RPBE": [0.96, -3.06, -3.75, -4.45]}, "agreement": "The functionals agree on the sign at 300 °C, where they differ by up to 1.45 eV, or 47% of its mean size.", "by_other_methods": {"about": "Enthalpy at 298 K, partly from measurement. The gases and the solid's free atoms are in each method, in Gaussians, with rev-vdW-DF2's vibrations. The atoms condense by their elements' measured enthalpies of sublimation (CRC Handbook, 2000), and a compound forms from its elements in rev-vdW-DF2. It has no spin–orbit coupling, whose lowering of a heavy atom would put deposition further downhill. No rate or simulation uses it. Against the tabulated enthalpies of 12 reductions of gaseous halides and oxides by H₂, the mean absolute error was 0.46 eV (20% of the mean size) in ωB97M-V, 0.55 (23%) in ωB97M(2) and 0.35 (15%) in CCSD(T). So ωB97M-V missed our pass mark (0.5 eV and 15%). On the 26 reactions by which the slabs' methods were checked, the mean absolute error was 0.72 eV (21% of the mean size) in ωB97M-V, 0.85 (25%) in ωB97M(2) and 0.32 (9.4%) in CCSD(T). On the 3 that burn ligands, the mean absolute error was 1.68 eV (2.7% of the mean size) in ωB97M-V, 1.68 (2.7%) in ωB97M(2) and 0.32 (2.1%) in CCSD(T) (on the 1 that gave a value). No scored case had Rh or Ir. The double hybrid ωB97M(2) can break down on Ni and Co complexes: it gives 4.0 eV for Ni(CO)4 → Ni + 4 CO, over twice CCSD(T)'s 1.9. No scored case had Co.", "enthalpy_at_25_°C_eV": {"CCSD(T)": 1.71, "ωB97M-V": 1.76, "ωB97M(2)": 2.0}}}, "doses": [{"dose": "Ni(tmeda)Cl2", "sum": "Ni(tmeda)Cl2(g) + 5/6 Si* → 1/3 Ni3Si(s) + tmeda(g) + 1/2 SiCl4(g)", "steps": [{"step": "Ni(tmeda)Cl2(g) → Ni(tmeda)Cl2*", "rev-vdW-DF2": [-2.59, 0.0, 3.7, 3.7, 3.6], "r²SCAN+rVV10": [-2.32, 0.0, 3.7, 3.7, 3.6], "optB88-vdW": [-2.69, 0.0, 3.7, 3.7, 3.6], "RPBE": [-0.89, 0.0, 3.7, 3.7, 3.6]}, {"step": "Ni(tmeda)Cl2* → NiCl2* + tmeda*", "note": "Its top isn't a converged saddle, but is held where a learned potential's was.", "rev-vdW-DF2": [-1.69, 11.0, 11.4, 11.7], "r²SCAN+rVV10": [-1.7, 0.0, 13.0, 13.1, 13.1], "optB88-vdW": [-1.54, 0.2, 11.4, 11.7, 11.9], "RPBE": [-1.35, 0.24, 11.0, 11.4, 11.6], "log10_prefactor": 13.4}, {"step": "tmeda* → tmeda(g)", "rev-vdW-DF2": [2.47, 2.47, -5.6, -1.3, 1.7], "r²SCAN+rVV10": [2.81, 2.81, -9.2, -4.2, -0.8], "optB88-vdW": [2.56, 2.56, -6.5, -2.0, 1.1], "RPBE": [0.77, 0.77, 12.6, 13.1, 13.1], "log10_prefactor": 20.5}, {"step": "NiCl2* → NiCl* + Cl*", "rev-vdW-DF2": [-0.18, 0.22, 10.5, 10.9, 11.2], "r²SCAN+rVV10": [-0.25, 0.22, 10.4, 10.8, 11.1], "optB88-vdW": [-0.13, 0.24, 10.2, 10.7, 11.0], "RPBE": [-0.12, 0.22, 10.4, 10.8, 11.1], "bonds_at_the_saddle": "Ni–Cl 2.87 Å", "log10_prefactor": 12.8}, {"step": "NiCl* → Ni* + Cl*", "rev-vdW-DF2": [0.12, 0.25, 9.9, 10.3, 10.7], "r²SCAN+rVV10": [0.35, 8.9, 9.5, 10.0], "optB88-vdW": [0.05, 0.2, 10.4, 10.8, 11.1], "RPBE": [0.07, 0.21, 10.3, 10.7, 11.0], "bonds_at_the_saddle": "Ni–Cl 3.02 Å", "log10_prefactor": 12.6}, {"step": "Ni* → Ni(s)", "reaction_energy_eV": {"rev-vdW-DF2": -0.06, "r²SCAN+rVV10": -0.2, "optB88-vdW": -0.02, "RPBE": 0.08}}, {"step": "1/2 Ni(s) + Si* → 1/2 NiSi2(s)", "times": "2", "reaction_energy_eV": {"rev-vdW-DF2": -0.05, "r²SCAN+rVV10": -0.16, "optB88-vdW": -0.03, "RPBE": 0.04}}, {"step": "NiSi2(s) → NiSi(s) + Si*", "reaction_energy_eV": {"rev-vdW-DF2": -0.44, "r²SCAN+rVV10": -0.28, "optB88-vdW": -0.45, "RPBE": -0.49}}, {"step": "2 NiSi(s) → Ni2Si(s) + Si*", "times": "1/2", "reaction_energy_eV": {"rev-vdW-DF2": -0.07, "r²SCAN+rVV10": -0.05, "optB88-vdW": -0.05, "RPBE": -0.2}}, {"step": "31/7 Ni2Si(s) → 2/7 Ni31Si12(s) + Si*", "times": "0.1129", "reaction_energy_eV": {"rev-vdW-DF2": 0.79, "r²SCAN+rVV10": 0.94, "optB88-vdW": 0.69, "RPBE": 0.68}}, {"step": "3/5 Ni31Si12(s) → 31/5 Ni3Si(s) + Si*", "times": "0.05376", "reaction_energy_eV": {"rev-vdW-DF2": 0.75, "r²SCAN+rVV10": 0.75, "optB88-vdW": 0.91, "RPBE": 0.78}}, {"step": "Cl* + Si* → SiCl*", "times": "1/2", "rev-vdW-DF2": [0.21, 0.54, 7.1, 8.1, 8.8], "r²SCAN+rVV10": [0.26, 0.58, 6.7, 7.8, 8.5], "optB88-vdW": [0.17, 0.53, 7.2, 8.2, 8.9], "RPBE": [-0.03, 0.49, 7.6, 8.5, 9.2], "bonds_at_the_saddle": "Si–Cl 2.28 Å", "log10_prefactor": 12.8}, {"step": "SiCl* + Cl* → SiCl2*", "times": "1/2", "rev-vdW-DF2": [0.13, 0.24, 9.9, 10.3, 10.6], "r²SCAN+rVV10": [0.01, 0.18, 10.5, 10.8, 11.1], "optB88-vdW": [0.16, 0.25, 9.8, 10.2, 10.5], "RPBE": [0.35, 0.44, 7.7, 8.5, 9.1], "bonds_at_the_saddle": "Si–Cl 2.75 Å", "log10_prefactor": 12.4}, {"step": "SiCl2* + Cl* → SiCl3*", "times": "1/2", "rev-vdW-DF2": [0.22, 0.44, 7.8, 8.7, 9.2], "r²SCAN+rVV10": [0.31, 0.43, 7.9, 8.7, 9.3], "optB88-vdW": [0.08, 0.44, 7.7, 8.6, 9.2], "RPBE": [0.03, 0.42, 8.0, 8.8, 9.3], "bonds_at_the_saddle": "Si–Cl 2.92 Å", "log10_prefactor": 12.5}, {"step": "SiCl3* + Cl* → SiCl4*", "times": "1/2", "rev-vdW-DF2": [1.15, 1.55, -4.1, -1.2, 0.8], "r²SCAN+rVV10": [1.18, 1.62, -4.9, -1.9, 0.2], "optB88-vdW": [1.1, 1.54, -4.0, -1.1, 0.9], "RPBE": [1.02, 1.52, -3.9, -1.0, 1.0], "bonds_at_the_saddle": "Si–Cl 2.08 Å", "log10_prefactor": 12.4}, {"step": "SiCl4* → SiCl4(g)", "times": "1/2", "rev-vdW-DF2": [0.95, 0.95, 6.8, 8.4, 9.4], "r²SCAN+rVV10": [1.14, 1.14, 4.7, 6.6, 8.0], "optB88-vdW": [0.99, 0.99, 6.4, 8.0, 9.1], "RPBE": [-0.09, 0.0, 13.0, 13.1, 13.1], "log10_prefactor": 16.7}]}, {"dose": "SiH3N(CH3)2", "sum": "1/3 Ni3Si(s) + 5/2 SiH3N(CH3)2(g) → NiSi2(s) + 5/2 CH3NCH2(g) + 5 H2(g) + 5/6 Si*", "steps": [{"step": "SiH3N(CH3)2(g) → SiH3N(CH3)2*", "times": "5/2", "rev-vdW-DF2": [-2.26, 0.0, 5.0, 4.9, 4.9], "r²SCAN+rVV10": [-2.56, 0.0, 5.0, 4.9, 4.9], "optB88-vdW": [-2.16, 0.0, 5.0, 4.9, 4.9], "RPBE": [-1.14, 0.0, 5.0, 4.9, 4.9]}, {"step": "SiH3N(CH3)2* → SiH2N(CH3)2* + H*", "times": "5/2", "rev-vdW-DF2": [-0.45, 0.16, 12.8, 13.0, 13.1], "r²SCAN+rVV10": [-0.59, 0.13, 13.0, 13.1, 13.1], "optB88-vdW": [-0.29, 0.18, 12.6, 12.8, 13.0], "RPBE": [-0.5, 0.07, 13.0, 13.1, 13.1], "bonds_at_the_saddle": "Si–H 2.03 Å", "log10_prefactor": 14.4}, {"step": "SiH2N(CH3)2* → SiHN(CH3)2* + H*", "times": "5/2", "rev-vdW-DF2": [0.24, 0.25, 11.1, 11.5, 11.8], "r²SCAN+rVV10": [0.31, 0.31, 10.3, 11.0, 11.4], "optB88-vdW": [0.25, 0.27, 10.9, 11.4, 11.7], "RPBE": [0.19, 0.21, 11.6, 11.9, 12.2], "bonds_at_the_saddle": "Si–H 2.30 Å", "log10_prefactor": 13.8}, {"step": "SiHN(CH3)2* → SiN(CH3)2* + H*", "times": "5/2", "rev-vdW-DF2": [0.27, 10.9, 11.4, 11.7], "r²SCAN+rVV10": [0.28, 0.32, 10.4, 11.0, 11.4], "optB88-vdW": [0.25, 0.3, 10.6, 11.1, 11.5], "RPBE": [0.18, 0.22, 11.4, 11.8, 12.1], "bonds_at_the_saddle": "Si–H 2.37 Å", "log10_prefactor": 13.8}, {"step": "SiN(CH3)2* → N(CH3)2* + Si*", "times": "5/2", "rev-vdW-DF2": [0.08, 0.84, 3.6, 5.1, 6.2], "r²SCAN+rVV10": [0.2, 0.92, 2.7, 4.3, 5.5], "optB88-vdW": [0.08, 0.84, 3.6, 5.1, 6.1], "RPBE": [0.29, 1.18, -0.1, 2.0, 3.6], "bonds_at_the_saddle": "N–Si 2.71 Å", "log10_prefactor": 12.5}, {"step": "N(CH3)2* → CH3NCH2* + H*", "times": "5/2", "rev-vdW-DF2": [0.38, 0.81, 6.6, 7.8, 8.7], "r²SCAN+rVV10": [0.4, 0.86, 6.0, 7.4, 8.3], "optB88-vdW": [0.43, 0.85, 6.1, 7.5, 8.4], "RPBE": [0.11, 0.67, 8.0, 9.0, 9.7], "bonds_at_the_saddle": "C–H 1.65 Å", "log10_prefactor": 14.9}, {"step": "CH3NCH2* → CH3NCH2(g)", "times": "5/2", "rev-vdW-DF2": [1.5, 1.5, 1.5, 4.1, 5.9], "r²SCAN+rVV10": [1.66, 1.66, -0.2, 2.6, 4.6], "optB88-vdW": [1.52, 1.52, 1.3, 3.9, 5.7], "RPBE": [0.82, 0.82, 8.8, 10.0, 10.9], "log10_prefactor": 17.3}, {"step": "1/5 Ni3Si(s) + Si* → 3/5 NiSi2(s)", "times": "5/3", "reaction_energy_eV": {"rev-vdW-DF2": 0.21, "r²SCAN+rVV10": 0.09, "optB88-vdW": 0.21, "RPBE": 0.28}}, {"step": "2 H* → H2*", "times": "5", "rev-vdW-DF2": [-0.04, 0.4, 9.3, 10.1, 10.7], "r²SCAN+rVV10": [-0.05, 0.37, 9.7, 10.4, 10.9], "optB88-vdW": [-0.09, 0.4, 9.4, 10.2, 10.7], "RPBE": [-0.01, 0.47, 8.7, 9.6, 10.2], "bonds_at_the_saddle": "H–H 1.59 Å", "log10_prefactor": 13.7}, {"step": "H2* → H2(g)", "times": "5", "rev-vdW-DF2": [0.58, 0.58, 9.0, 9.9, 10.6], "r²SCAN+rVV10": [0.73, 0.73, 7.4, 8.6, 9.5], "optB88-vdW": [0.52, 0.52, 9.7, 10.5, 11.1], "RPBE": [0.37, 0.37, 11.2, 11.7, 12.1], "log10_prefactor": 15.0}]}]}, "competing_reactions": {"fastest_steps_of_each_reactant_and_ligand": {"Ni(tmeda)Cl2*": [{"step": "Ni(tmeda)Cl2* → NiCl2* + tmeda*", "values": "as above"}, {"step": "Ni(tmeda)Cl2* → Ni(tmeda)Cl* + Cl*", "rev-vdW-DF2": [-1.38, 0.33, 10.1, 10.7, 11.2], "r²SCAN+rVV10": [-1.44, 0.03, 13.0, 13.1, 13.1], "optB88-vdW": [-1.18, 0.28, 10.6, 11.2, 11.5], "RPBE": [-0.93, 0.26, 10.9, 11.3, 11.7], "bonds_at_the_saddle": "Ni–Cl 3.02 Å", "log10_prefactor": 13.6}, {"step": "Ni(tmeda)Cl2* → Ni(CH3N(CH3)CH2CHN(CH3)CH3)Cl2* + H*", "rev-vdW-DF2": [-0.89, 0.75, 8.5, 9.6, 10.4], "r²SCAN+rVV10": [-0.89, 0.9, 6.9, 8.2, 9.2], "optB88-vdW": [-0.69, 0.86, 7.2, 8.5, 9.5], "RPBE": [-0.22, 1.0, 5.7, 7.3, 8.4], "bonds_at_the_saddle": "C–H 1.89 Å", "log10_prefactor": 16.1}, {"step": "Ni(tmeda)Cl2* → Ni(tmeda)Cl2(g)", "rev-vdW-DF2": [2.59, 2.59, -9.0, -4.4, -1.2], "r²SCAN+rVV10": [2.32, 2.32, -6.1, -2.0, 0.9], "optB88-vdW": [2.69, 2.69, -10.1, -5.3, -1.9], "RPBE": [0.89, 0.89, 9.1, 10.6, 11.6], "log10_prefactor": 18.4}], "SiH3N(CH3)2*": [{"step": "SiH3N(CH3)2* → SiH2N(CH3)2* + H*", "values": "as above"}, {"step": "SiH3N(CH3)2* → N(CH3)2* + SiH3*", "rev-vdW-DF2": [-0.28, 0.89, 3.4, 5.1, 6.3], "r²SCAN+rVV10": [-0.41, 0.93, 3.0, 4.7, 6.0], "optB88-vdW": [-0.17, 0.89, 3.4, 5.1, 6.3], "RPBE": [-0.08, 1.05, 1.7, 3.7, 5.1], "bonds_at_the_saddle": "N–Si 2.17 Å", "log10_prefactor": 13.0}, {"step": "SiH3N(CH3)2* → SiH3N(CH3)2(g)", "rev-vdW-DF2": [2.26, 2.26, -4.7, -0.6, 2.3], "r²SCAN+rVV10": [2.56, 2.56, -7.9, -3.2, 0.0], "optB88-vdW": [2.16, 2.16, -3.6, 0.3, 3.0], "RPBE": [1.14, 1.14, 7.2, 9.2, 10.6], "log10_prefactor": 19.3}], "tmeda*": [{"step": "tmeda* → CH3N(CH3)CH2CHN(CH3)CH3* + H*", "rev-vdW-DF2": [0.39, 1.18, 2.7, 4.7, 6.0], "r²SCAN+rVV10": [0.36, 1.16, 3.0, 4.8, 6.2], "optB88-vdW": [0.49, 1.34, 1.1, 3.3, 4.9], "RPBE": [0.48, 1.32, 1.3, 3.5, 5.0], "bonds_at_the_saddle": "C–H 1.54 Å", "log10_prefactor": 15.1}, {"step": "tmeda* → tmeda(g)", "values": "as above"}]}, "the_precursor_alone": {"about": "One dose and purge of the precursor on the clean face at 400 °C, in rev-vdW-DF2's simulation.", "gases_given_off_less_taken_up_per_nm2": {"Ni(tmeda)Cl2(g)": -15, "H2(g)": 5.1, "SiCl4(g)": 5.0, "HCl(g)": 2.4, "HCN(g)": 1.5, "CH3N(CH3)CHCHN(CH3)CH3(g)": 1.4}, "left_on_each_nm2": {"Ni*": 3.8, "NiCl2*": 2.8, "C2*": 1.2, "Cl*": 0.53, "NiCl*": 0.11}, "one_of_its_routes": "Ni(tmeda)Cl2(g) → NiCl2* + tmeda(g)", "steps": [{"step": "Ni(tmeda)Cl2(g) → Ni(tmeda)Cl2*", "values": "as above"}, {"step": "Ni(tmeda)Cl2* → NiCl2* + tmeda*", "values": "as above"}, {"step": "tmeda* → tmeda(g)", "values": "as above"}]}, "by_thermodynamics": {"about": "Each reactant's most favourable overall reaction by itself or with the film, whatever its rate, among the calculated solids and this network's gases, by rev-vdW-DF2's free energy at 300 °C.", "Ni(tmeda)Cl2": {"reaction": "74/7 Ni2Si(s) + Ni(tmeda)Cl2(g) → 5/7 Ni31Si12(s) + 1/2 Si3N4(s) + 2 C(s) + 1/2 SiCl4(g) + 4 CH4(g)", "electronic energy, and free energy at 200, 300 and 400 °C with each gas at 1 bar, in eV": {"rev-vdW-DF2": [-4.79, -7.53, -8.01, -8.48], "r²SCAN+rVV10": [-4.49, -7.23, -7.71, -8.18], "optB88-vdW": [-5.32, -8.06, -8.54, -9.01], "RPBE": [-4.91, -7.65, -8.13, -8.6]}, "agreement": "The functionals agree on the sign at 300 °C, where they differ by up to 0.83 eV, or 10% of its mean size."}, "SiH3N(CH3)2": {"reaction": "SiH3N(CH3)2(g) → 1/4 Si3N4(s) + 1/4 SiC(s) + H2(g) + 7/4 CH4(g)", "electronic energy, and free energy at 200, 300 and 400 °C with each gas at 1 bar, in eV": {"rev-vdW-DF2": [-2.97, -3.84, -4.0, -4.16], "r²SCAN+rVV10": [-3.24, -4.11, -4.27, -4.43], "optB88-vdW": [-3.0, -3.87, -4.04, -4.19], "RPBE": [-2.63, -3.5, -3.66, -3.82]}, "agreement": "The functionals agree on the sign at 300 °C, where they differ by up to 0.61 eV, or 15% of its mean size."}}, "decomposition_in_the_gas": {"method": "Single points in Gaussian bases in our DFT code, on PBE0-D3(BJ) structures, for the single steps that a search with the learned potential OrbMol-v2 found likeliest. Saddles have transition-state theory's rates, and bonds that break without one a ceiling, from rejoining at every collision. The rates are for 10 Pa of the vapour in 100 Pa of N2, and are forward ones alone, so less is lost where the products rejoin. Surfaces, chains and routes of several steps aren't counted, and can be far faster. Against 5 measured rates of silanes' and aluminium alkyls' eliminations at high pressure, the rates were off by a mean factor of 18.1 in ωB97M-V, 19.8 in PBE0-D3(BJ) and 86.0 in r²SCAN-D4. As free-energy barriers, in ωB97M-V, 8 differences between them of over 0.2 eV (0.68 on average) were 29% off, and 100% had the right sign. So ωB97M-V missed our pass mark (tenfold, with differences under 50% off and 85% right in sign). No transition metal's rate was checked, nor the slowing at low pressure. These rates aren't in the simulation.", "Ni(tmeda)Cl2": {"fastest_at_400_°C": "Ni(tmeda)Cl2 → NiCl2 + tmeda", "doubts": ["Some of these results are doubtful; see the notes after them."], "log10 of a ceiling on the calculated channels' forward rate per second at 200, 300 and 400 °C": {"ωB97M-V": [-6.5, -2.2, 0.9], "PBE0-D3(BJ)": [-5.7, -1.5, 1.4], "r²SCAN-D4": [-5.7, -1.4, 1.5], "ωB97M(2)": [-7.6, -3.0, 0.1], "CCSD(T)": [-9.4, -4.5, -1.1]}, "notes_on_the_results": {"doubts": ["ωB97M-V's energy of Ni(tmeda)Cl2 → NiCl2 + tmeda is 26 kJ/mol below CCSD(T)'s 269 (both electronic), so the main value is unsure."]}}, "SiH3N(CH3)2": {"fastest_at_400_°C": "SiH3N(CH3)2 → SiHN(CH3)2 + H2", "log10 of the calculated channels' forward rate per second at 200, 300 and 400 °C": {"ωB97M-V": [-14.8, -9.8, -6.3], "PBE0-D3(BJ)": [-13.4, -8.7, -5.3], "r²SCAN-D4": [-12.9, -8.3, -4.9], "ωB97M(2)": [-15.8, -10.6, -7.0], "CCSD(T)": [-15.0, -10.0, -6.5]}}}}, "simulated_growth": {"about": "Simulated every 25 °C. Growth is the metal's atoms a nm² in the last cycle, and counts from 0.15. It's unlimited, as in chemical vapour deposition, if it's over 30 or if a dose of the precursor by itself still deposits over a quarter as much after 200 to 1,900 s of it, on the shared steps, which lack any traps or routes that this cycle's add. That deposit may then still be changing, by tenfold or more. What one reactant deposits otherwise is named at about that share, and etching is a net loss of the metal. Such rates assume an endless supply of gas. Self-limited growth needn't be saturated, since the cycle may clear the residues that stop a reactant by itself. A window is where growth is self-limited, the metal's share of the deposit is within 9 at.% of the film's, the precursor doesn't go on depositing with its residues, and no foreign solid is named. One is named only if it's favoured at the end of every dose (in unlimited growth, of the precursor's), among the elements and the incomplete set of compounds, nearly all binary, that were calculated. The face also has to hold over one atom a nm² of each of its foreign elements, even if only in whole ligands, so a solid may be favoured within a window too. Of several, the one that gains most for each of its atoms is named, though another may be more stable. All four functionals put every checked deposition from a halide, a carbonyl or RuO4 too far uphill, by about half of its enthalpy's mean size, so a lack of growth, or etching, may be false even where they agree.", "doubt": "Any metal from the precursor by itself grows at this compound face's rates, though it would soon cover the face, so such growth may be false. The precursor's carbon has no sink in the model's main runs, so any that stays shuts the face, and limits the growth by assumption. A lack of deposition by the precursor alone, or a window's upper end, is therefore no sign that it's stable. In the other limit, if its carbon can also become graphite with no barrier, which may be too easy, the precursor alone first goes on depositing at 350 °C in rev-vdW-DF2. Only bare C atoms and chains become graphite, so any other fragments can jam the face, and delay that by over 100 K. NiCl2 leaves as fast as its vapour pressure in the model allows at 350 to 375 °C in r²SCAN+rVV10. That rate is an upper bound, and the pressure can be several powers of ten off, so any etching, onset or end of growth there is unsure. Each functional takes free Ni(tmeda)Cl2 at its own lowest spin, with 0 unpaired electrons in rev-vdW-DF2, but 2 in r²SCAN+rVV10 and 2 in RPBE. On the face they all began from rev-vdW-DF2's spin, so one that favours another may bind it too weakly, by up to several tenths of an eV. In rev-vdW-DF2 at 150 to 400 °C a dose converts or removes nearly all of the main solid in the one layer within reach, so with a deeper reach it might go on. Near or below the simulated amounts of Si*, DFT's layers rebuild the face or react, so their saturation is unsure, and a real face may go on reacting. Whether rev-vdW-DF2 has a window rests on which adsorbates are assumed to crowd each other.", "rev-vdW-DF2": {"outcomes": {"50 to 75 °C": "no growth of Ni2Si, with solid C favoured", "100 to 125 °C": "self-limited growth, off the film's composition, with solid C favoured", "150 to 300 °C": "self-limited growth, off the film's composition, with solid C favoured; a dose converts or removes nearly all of the main solid within reach, so the amounts may depend on that assumed depth", "325 to 625 °C": "unlimited growth, off the film's composition, with solid C favoured; a dose converts or removes nearly all of the main solid within reach, so the amounts may depend on that assumed depth", "650 °C": "unlimited growth, off the film's composition, with solid C favoured"}, "°C": [100, 150, 200, 250, 300, 350, 400], "Ni in a cycle": [1.4, 22, 27, 28, 30, 42, 45], "Si in a cycle": [2.9, 43, 53, 56, 60, 85, 90], "Ni from the precursor alone, with no sink for its carbon": [0, 0, 0.014, 0.013, 0.073, 0.71], "Ni from the precursor alone, if its residues can form solids, and its carbon graphite, with no barrier": [0, 0, 0.014, 0.012, 0.074, 0.73], "C left in broken ligands by its first dose": [0.017, 0, 0.73], "at_75_°C_where_the_cycles_give_no_growth": {"left_on_each_nm2": {"Si*": 14, "CH3NC*": 5.6, "SiCl*": 0.68, "CHNC*": 0.098}, "most_limiting_step": "Ni(tmeda)* → Ni* + tmeda*, in the dose and purge of Ni(tmeda)Cl2. Its barrier on the bare face is 0.91 eV. Made ten times faster both ways, it raises the growth a few cycles later from 0.15 to 1.1, the most of 16 tried that pile up no residue. Over the last 20 of 200 more cycles the mean growth is 1.1 with that haste, and 0.15 without. It makes a bare adatom, which real growth may not need."}}, "r²SCAN+rVV10": {"outcomes": {"50 to 100 °C": "no growth of Ni2Si, with solid C favoured", "125 °C": "self-limited growth, off the film's composition, with solid C favoured", "150 to 325 °C": "self-limited growth, off the film's composition, with solid C favoured; a dose converts or removes nearly all of the main solid within reach, so the amounts may depend on that assumed depth", "350 to 650 °C": "unlimited growth, off the film's composition, with solid C favoured; a dose converts or removes nearly all of the main solid within reach, so the amounts may depend on that assumed depth"}, "°C": [100, 150, 200, 250, 300, 350, 400], "Ni in a cycle": [0, 21, 23, 28, 29, 32, 47], "Si in a cycle": [0, 42, 46, 57, 58, 63, 93], "Ni from the precursor alone, with no sink for its carbon": [0, 0, 0, 0.021, 0, 0.011, 0.044], "Ni from the precursor alone, if its residues can form solids, and its carbon graphite, with no barrier": [0, 0, 0, 0.019, 0, 0.011, 0.045], "C left in broken ligands by its first dose": [0, 0.012, 0.01, 0.22, 0.99, 2.2], "at_100_°C_where_the_cycles_give_no_growth": {"left_on_each_nm2": {"Si*": 15, "CH3NC*": 5.7}, "most_limiting_step": "CH3NCH2* → CH3NCH2(g), in the dose and purge of SiH3N(CH3)2. Its barrier on the bare face is 1.66 eV. Made ten times faster both ways, it raises the growth a few cycles later from 0.0017 to 0.006, the most of 22 tried that pile up no residue. Over the last 20 of 200 more cycles the mean growth is 0.0058 with that haste, and 0.0017 without."}}, "optB88-vdW": {"outcomes": {"50 °C": "no growth of Ni2Si, with solid C favoured", "75 to 100 °C": "self-limited growth, off the film's composition, with solid C favoured", "125 to 250 °C": "self-limited growth, off the film's composition, with solid C favoured; a dose converts or removes nearly all of the main solid within reach, so the amounts may depend on that assumed depth", "275 to 650 °C": "unlimited growth, off the film's composition, with solid C favoured; a dose converts or removes nearly all of the main solid within reach, so the amounts may depend on that assumed depth"}, "°C": [100, 150, 200, 250, 300, 350, 400], "Ni in a cycle": [3.2, 21, 25, 27, 42, 45, 44], "Si in a cycle": [6.4, 43, 50, 55, 83, 90, 87], "Ni from the precursor alone, with no sink for its carbon": [0, 0, 0, 0, 0.022, 0.075, 0.26], "Ni from the precursor alone, if its residues can form solids, and its carbon graphite, with no barrier": [0, 0, 0, 0, 0.022, 0.076, 0.27], "earlier_cycles_that_did_grow_where_the_last_doesn't,_if_ten_or_more": {"50 °C": 20}, "C left in broken ligands by its first dose": [0, 0, 0, 0.01, 0.15, 0.65, 1.5], "at_50_°C_where_the_cycles_give_no_growth": {"left_on_each_nm2": {"CH3NC*": 5.7, "SiCl*": 1.7}, "most_limiting_step": "Ni(tmeda)* → Ni* + tmeda*, in the dose and purge of Ni(tmeda)Cl2. Its barrier on the bare face is 0.86 eV. Made ten times faster both ways, it raises the growth a few cycles later from 0.061 to 0.61, the most of 15 tried that pile up no residue. Over the last 20 of 200 more cycles the mean growth is 0.7 with that haste, and 0.06 without. It makes a bare adatom, which real growth may not need."}}, "RPBE": {"outcomes": {"50 °C": "self-limited growth, with solid C favoured", "75 to 650 °C": "self-limited growth, off the film's composition; a dose converts or removes nearly all of the main solid within reach, so the amounts may depend on that assumed depth"}, "°C": [100, 150, 200, 250, 300, 350, 400], "Ni in a cycle": [15, 16, 16, 16, 16, 16], "Si in a cycle": [15, 19, 20, 20, 20, 20, 20], "Ni from the precursor alone, with no sink for its carbon": [0, 0, 0, 0, 0, 0, 0], "Ni from the precursor alone, if its residues can form solids, and its carbon graphite, with no barrier": [0, 0, 0, 0, 0, 0, 0], "C left in broken ligands by its first dose": [0, 0, 0, 0, 0, 0, 0]}, "rev-vdW-DF2, if every adsorbate crowds every other": {"75 °C": "self-limited growth, with solid Si3N4 favoured", "100 °C": "self-limited growth, off the film's composition, with solid Si3N4 favoured", "125 to 150 °C": "self-limited growth, off the film's composition", "175 to 650 °C": "no growth of Ni2Si"}, "rev-vdW-DF2, if a metal atom can join or leave the film with one halogen, as at a kink": {"50 to 75 °C": "no growth of Ni2Si, with solid C favoured", "100 to 125 °C": "self-limited growth, off the film's composition, with solid C favoured", "150 to 300 °C": "self-limited growth, off the film's composition, with solid C favoured; a dose converts or removes nearly all of the main solid within reach, so the amounts may depend on that assumed depth", "325 to 625 °C": "unlimited growth, off the film's composition, with solid C favoured; a dose converts or removes nearly all of the main solid within reach, so the amounts may depend on that assumed depth", "650 °C": "unlimited growth, off the film's composition, with solid C favoured"}}, "one_simulated_cycle": {"about": "Cycle 4 of rev-vdW-DF2's simulation at 200 °C, on each nm². Only the largest amounts are given.", "doses": [{"dose": "Ni(tmeda)Cl2", "gases_given_off_less_taken_up": {"Ni(tmeda)Cl2(g)": -27, "tmeda(g)": 26, "SiCl4(g)": 7.4, "SiCl2(g)": 3.6, "SiHCl3(g)": 1.1, "HCN(g)": 0.42, "CH3N(CH3)CHCHN(CH3)CH3(g)": 0.35}, "left_after_its_purge": {"SiCl3*": 3.0, "C2*": 2.8, "NiCl2*": 1.9, "Cl*": 0.64, "CN*": 0.33, "Ni*": 0.22}, "change_in_solids": {"Ni3Si(s)": 7.0, "NiSi2(s)": -5.0, "Ni31Si12(s)": 0.27, "Ni2Si(s)": 0.045}}, {"dose": "SiH3N(CH3)2", "gases_given_off_less_taken_up": {"H2(g)": 140, "SiH3N(CH3)2(g)": -70, "CH3NCH2(g)": 63, "HCN(g)": 5.7, "C2H4(g)": 2.6, "SiHCl3(g)": 2.5, "SiCl2(g)": 1.5}, "left_after_its_purge": {"Si*": 15, "C2*": 2.2, "CN*": 0.75, "CHC*": 0.65}, "change_in_solids": {"NiSi2(s)": 32, "Ni3Si(s)": -7.0, "Ni31Si12(s)": -0.27, "Ni2Si(s)": -0.045}}]}, "simulated_window_up_to_400_°C": {"rev-vdW-DF2": "none", "r²SCAN+rVV10": "none", "optB88-vdW": "none", "RPBE": "none", "agreement": "No functional has one.", "rev-vdW-DF2, if every adsorbate crowds every other": "50 °C", "rev-vdW-DF2, if a metal atom can join or leave the film with one halogen, as at a kink": "none", "self-limited growth, without the window's other conditions": {"rev-vdW-DF2": "100 to 300 °C", "r²SCAN+rVV10": "125 to 325 °C", "optB88-vdW": "75 to 250 °C", "RPBE": "50 to 400 °C"}}}